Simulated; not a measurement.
{"formula": "KPuV2O8", "space_group": "C2/m", "property": "orbital make-up of the electronic states", "method": {"name": "r²SCAN+U (U = 1 eV on Pu and 1 eV on V), with Löwdin's projections of the states", "program": "dft", "known_error": "We haven't tested it with a U on an f shell, and without a U another choice of orbitals often changes a share by 10 to 60% of itself, and typically moves a centre by 0.1 eV, or by 0.3 for an early metal's d and 0.7 for a metal's p."}, "notes": ["The DFT code projects the states on free atoms' orbitals, made orthogonal by Löwdin's method, and our own script averages over energy, so counts and shares are approximate.", "A shell's centre is the mean energy of the middle 80% of its filled states, over all its element's atoms, and its marks are the means around their 10% and 90% points. Its count includes its share of the bonds, so a formally empty shell has one too.", "What a shell has below the lowest energy that is counted, as in the 2s bands of N, O and F, is left out, so its count can be short.", "Energies are from the valence-band top, and states are counted down to −12 eV, or −17 for K 3p. A shell may have gaps between its marks, so its centre is a mean and needn't be a level. Weight in a distant band can pull a mark far out, and the centre too.", "The U lowers the filled states of the shell that it acts on and raises the empty ones, so these figures depend on its size.", "In reality the 5f states of Pu are much changed by spin–orbit coupling and by correlation, which are left out, so their figures are only a rough guide.", "The shares of the highest filled and the lowest empty state are means over any states that are degenerate with them. Those within 0.3 eV can differ, since a flatter band nearby can outweigh that state.", "The rest of the states lies in shells that aren't named, such as most elements' outer s, or in no orbital, as between the atoms. Most metals' empty p shells aren't projected on, so their neighbours' counts and shares take in part of that weight.", "The d shell of Pu is wide enough to take in part of the neighbours' states, so its weight in the filled states can be too high.", "The remaining notes are on the crystal's structure and ground state.", "r²SCAN+U can choose the wrong magnetic order, or give one to a crystal that really has none."], "caution": "The crystal's structure or ground state is in some doubt; see the notes after the results.", "values": {"filled_shells": {"K 3p": {"electrons_per_atom": 6.0, "centre_eV": -11.04, "lower_mark_eV": -11.1, "upper_mark_eV": -11.0}, "Pu 6d": {"electrons_per_atom": 1.5, "centre_eV": -3.35, "lower_mark_eV": -4.3, "upper_mark_eV": -1.7}, "Pu 5f": {"electrons_per_atom": 4.6, "centre_eV": -1.92, "lower_mark_eV": -3.3, "upper_mark_eV": -0.4}, "V 3d": {"electrons_per_atom": 2.9, "centre_eV": -3.11, "lower_mark_eV": -4.1, "upper_mark_eV": -1.8}, "O 2p": {"electrons_per_atom": 4.7, "centre_eV": -2.2, "lower_mark_eV": -3.9, "upper_mark_eV": -0.7}}, "shares_within_0.3_eV_of_the_valence_band_top_percent": {"O 2p": 69, "Pu 5f": 28, "V 3d": 1, "the rest": 2}, "shares_within_0.3_eV_of_the_conduction_band_bottom_percent": {"Pu 5f": 86, "O 2p": 6, "V 3d": 6, "the rest": 3}, "shares_of_the_highest_filled_state_percent": {"O 2p": 68, "Pu 5f": 28, "V 3d": 2, "the rest": 2}, "shares_of_the_lowest_empty_state_percent": {"Pu 5f": 66, "V 3d": 18, "O 2p": 9, "the rest": 6}, "other_spins_edge_below_the_valence_band_top_eV": 0.41, "other_spins_edge_above_the_conduction_band_bottom_eV": 0.58, "top_and_bottom_have_opposite_spins": false}, "structure": {"cell": {"a": 9.085, "b": 5.864, "c": 7.861, "beta": 92.31}, "sites": [["K", "2a", 0, 0, 0], ["Pu", "2c", 0, 0, 0.5], ["V", "4i", 0.3677, 0, 0.7168], ["O", "4i", 0.2297, 0, 0.5583], ["O", "4i", 0.3013, 0, 0.9037], ["O", "8j", 0.0267, 0.251, 0.3074]], "relaxed_in": "r²SCAN+U (U = 1 eV on Pu and 1 eV on V)", "starting_structure": "a calculated one from the Alexandria database"}, "ground_state": {"method": "r²SCAN+U", "program": "dft", "energy_above_hull_meV_per_atom": 51, "magnetic_order": "ferromagnetic", "kind_of_order_is_decided_in_this_method": false}, "notes_on_the_results": {"notes": ["The highest energy at which K 3p holds most of the states is −10.96 eV, and the next band begins 6.50 eV above that.", "The remaining notes are on the crystal's structure and ground state.", "The ground state's moments on plutonium are the spins alone, without the orbital moments that spin–orbit coupling brings. The real moments on plutonium, and their order, may be quite different, or they may vanish.", "The magnetic order is undecided, since the lowest states are too close to rank with confidence.", "The electrons with a U may settle in several states, and this is the lowest that a search found in this cell."]}, "run_times": {"this_property": ["r²SCAN+U single point with density of states (12 atoms, 100 k-points, 847-point k-mesh for the density of states, spin-polarised): 60 s on 16 vCPUs (Intel Xeon)."]}}